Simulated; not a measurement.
{"formula": "C26H24CdF2N8O10", "space_group": "P-1", "property": "orbital make-up of the electronic states", "method": {"name": "r²SCAN+rVV10, with Löwdin's projections of the states", "program": "our DFT code", "known_error": "In our tests on 61 crystals, our DFT code and VASP agreed within 0.05 eV on a centre and 1 point on a share nine times in ten, but another choice of orbitals often changes a share by 10 to 60% of itself, and typically moves a centre by 0.1 eV, or by 0.3 for an early metal's d and 0.7 for a metal's p."}, "notes": ["Our DFT code projects the states on free atoms' orbitals, made orthogonal by Löwdin's method, and our own script averages over energy, so counts and shares are approximate.", "A shell's centre is the mean energy of the middle 80% of its filled states, over all its element's atoms, and its marks are the means around their 10% and 90% points. Its count includes its share of the bonds, so a formally empty shell has one too.", "In our tests against measurement (in arXiv:1505.05245 and arXiv:2007.11150), r²SCAN put the d states of Zn and Cd 1.6 to 3.2 eV too high.", "Energies are from the valence-band top, and states are counted down to −12 eV, or −17 for Cd 4d. A shell may have gaps between its marks, so its centre is a mean and needn't be a level. Weight in a distant band can pull a mark far out, and the centre too.", "The shares of the highest filled and the lowest empty state are means over any states that are degenerate with them. Those within 0.3 eV can differ, since a flatter band nearby can outweigh that state.", "The rest of the states lies in shells that aren't named, such as most elements' outer s, or in no orbital, as between the atoms. Most metals' empty p shells aren't projected on, so their neighbours' counts and shares take in part of that weight.", "The remaining notes are on the crystal's structure and ground state.", "In a crystal of molecules, the gap in r²SCAN+rVV10 was typically 35 to 45% narrower than by G₀W₀ in our tests."], "caution": "Some of these results are doubtful; see the notes after them.", "values": {"filled_shells": {"Cd 4d": {"electrons_per_atom": 10.0, "centre_eV": -5.94, "lower_mark_eV": -6.8, "upper_mark_eV": -3.9}, "C 2p": {"electrons_per_atom": 2.5, "centre_eV": -5.12, "lower_mark_eV": -9.5, "upper_mark_eV": -0.7}, "O 2p": {"electrons_per_atom": 4.8, "centre_eV": -3.29, "lower_mark_eV": -7.3, "upper_mark_eV": -0.6}, "N 2p": {"electrons_per_atom": 3.5, "centre_eV": -5.48, "lower_mark_eV": -10.3, "upper_mark_eV": -1.2}, "H 1s": {"electrons_per_atom": 0.6, "centre_eV": -6.19, "lower_mark_eV": -9.7, "upper_mark_eV": -3.1}, "F 2p": {"electrons_per_atom": 5.2, "centre_eV": -6.39, "lower_mark_eV": -9.7, "upper_mark_eV": -3.8}}, "shares_within_0.3_eV_of_the_valence_band_top_percent": {"C 2p": 61, "O 2p": 20, "N 2p": 15, "F 2p": 1, "Cd 4d": 1, "the rest": 2}, "shares_within_0.3_eV_of_the_conduction_band_bottom_percent": {"C 2p": 64, "N 2p": 17, "O 2p": 12, "H 1s": 1, "F 2p": 1, "the rest": 5}, "shares_of_the_highest_filled_state_percent": {"C 2p": 49, "O 2p": 32, "N 2p": 13, "F 2p": 2, "Cd 4d": 1, "H 1s": 1, "the rest": 2}, "shares_of_the_lowest_empty_state_percent": {"C 2p": 64, "N 2p": 17, "O 2p": 12, "H 1s": 1, "F 2p": 1, "the rest": 6}}, "structure": {"cell": {"a": 7.39, "b": 8.153, "c": 12.168, "alpha": 87.89, "beta": 89.06, "gamma": 67.35}, "sites": [["Cd", "1a", 0, 0, 0], ["C", "2i", 0.1043, 0.0439, 0.2488], ["C", "2i", 0.178, 0.2562, 0.5767], ["C", "2i", 0.1827, 0.7624, 0.2309], ["C", "2i", 0.2228, 0.4251, 0.7308], ["C", "2i", 0.2234, 0.5923, 0.193], ["C", "2i", 0.2205, 0.7875, 0.3409], ["C", "2i", 0.2909, 0.0993, 0.6394], ["C", "2i", 0.2992, 0.6459, 0.4162], ["C", "2i", 0.3029, 0.4511, 0.2678], ["C", "2i", 0.3073, 0.2059, 0.9869], ["C", "2i", 0.3399, 0.4777, 0.3771], ["C", "2i", 0.362, 0.1069, 0.7397], ["C", "2i", 0.4115, 0.266, 0.8933], ["O", "2i", 0.1091, 0.2581, 0.4842], ["O", "2i", 0.1485, 0.1935, 0.9647], ["O", "2i", 0.1906, 0.5707, 0.7686], ["O", "2i", 0.276, 0.7597, 0.9337], ["O", "2i", 0.3938, 0.1749, 0.0778], ["N", "2i", 0.1109, 0.9263, 0.1757], ["N", "2i", 0.1529, 0.4105, 0.6287], ["N", "2i", 0.1665, 0.9685, 0.349], ["N", "2i", 0.3313, 0.2664, 0.7844], ["H", "2i", 0.0542, 0.1855, 0.2328], ["H", "2i", 0.0662, 0.5284, 0.59], ["H", "2i", 0.1664, 0.0413, 0.4157], ["H", "2i", 0.1938, 0.5733, 0.1086], ["H", "2i", 0.2596, 0.6931, 0.8727], ["H", "2i", 0.3226, 0.6659, 0.5014], ["H", "2i", 0.3354, 0.3178, 0.2407], ["H", "2i", 0.399, 0.7796, 0.922], ["H", "2i", 0.4053, 0.399, 0.908], ["H", "2i", 0.3999, 0.363, 0.4324], ["H", "2i", 0.4478, -0.0101, 0.7891], ["H", "2i", 0.4354, 0.8245, 0.1066], ["F", "2i", 0.3234, 0.9425, 0.594]], "relaxed_in": "r²SCAN+rVV10", "starting_structure": "a measured one from the Crystallography Open Database"}, "ground_state": {"method": "r²SCAN+rVV10", "program": "our DFT code", "energy_above_hull_meV_per_atom": 199, "magnetic_order": "none"}, "notes_on_the_results": {"notes": ["What a shell has below the lowest energy that is counted, as in the 2s bands of N, O and F, is left out, so its count can be short. That limit may run through a band here, so the marks and centres of N 2p may depend on it."]}, "run_times": {"this_property": ["Our DFT code, r²SCAN+rVV10 single point with density of states (71 atoms, 48 k-points, 320-point k-mesh for the density of states): 6.6 min on 16 vCPUs (Intel Xeon)."]}}